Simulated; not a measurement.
{"formula": "Sc4NiPt5", "space_group": "C2/m", "property": "orbital make-up of the electronic states", "method": {"name": "r²SCAN, with Löwdin's projections of the states", "program": "our DFT code", "known_error": "In our tests on 61 crystals, our DFT code and VASP agreed within 0.05 eV on a centre and 1 point on a share nine times in ten, but another choice of orbitals often changes a share by 10 to 60% of itself, and typically moves a centre by 0.1 eV, or by 0.3 for an early metal's d and 0.7 for a metal's p."}, "notes": ["Our DFT code projects the states on free atoms' orbitals, made orthogonal by Löwdin's method, and our own script averages over energy, so counts and shares are approximate.", "A shell's centre is the mean energy of the middle 80% of its filled states, over all its element's atoms, and its marks are the means around their 10% and 90% points. Its count includes its share of the bonds, so a formally empty shell has one too.", "Energies are from the Fermi level, and states are counted down to −12 eV, or −17 for Sc 3d. A shell may have gaps between its marks, so its centre is a mean and needn't be a level. Weight in a distant band can pull a mark far out, and the centre too.", "Densities of states are of both spins, and are converged to about 5%, except beside narrow peaks and in dips. Those at the Fermi level are averaged over about 0.1 eV, so beside a steep edge they take in its tail.", "The rest of the states lies in shells that aren't named, such as most elements' outer s, or in no orbital, as between the atoms. Most metals' empty p shells aren't projected on, so their neighbours' counts and shares take in part of that weight.", "The d shell of Sc is wide enough to take in part of the neighbours' states, so its weight in the filled states and at the Fermi level can be too high.", "These states are calculated without spin–orbit coupling, which would split Pt 5d."], "values": {"filled_shells": {"Sc 3d": {"electrons_per_atom": 1.8, "centre_eV": -2.76, "lower_mark_eV": -5.3, "upper_mark_eV": -0.4}, "Ni 3d": {"electrons_per_atom": 8.9, "centre_eV": -1.5, "lower_mark_eV": -3.7, "upper_mark_eV": -0.7}, "Pt 5d": {"electrons_per_atom": 9.0, "centre_eV": -3.62, "lower_mark_eV": -5.2, "upper_mark_eV": -1.9}}, "states_at_the_fermi_level_per_eV_per_atom": 0.57, "mean_states_per_eV_per_atom_in_ranges_from_the_fermi_level": {"−1.5 to 0 eV": 0.81, "−0.3 to 0 eV": 0.55, "0 to 0.3 eV": 0.58, "0 to 1.5 eV": 0.62}, "shares_at_the_fermi_level_percent": {"Sc 3d": 43, "Pt 5d": 16, "Ni 3d": 14, "the rest": 28}, "states_at_the_fermi_level_per_eV_per_atom_of_its_element": {"Sc 3d": 0.61, "Ni 3d": 0.8, "Pt 5d": 0.18}}, "structure": {"cell": {"a": 15.504, "b": 4.3, "c": 5.274, "beta": 100.42}, "sites": [["Sc", "4i", 0.1698, 0, 0.3167], ["Sc", "4i", 0.3867, 0, 0.2273], ["Ni", "2a", 0, 0, 0], ["Pt", "2c", 0, 0, 0.5], ["Pt", "4i", 0.2336, 0, 0.8301], ["Pt", "4i", 0.4392, 0, 0.758]], "relaxed_in": "r²SCAN", "starting_structure": "a calculated one from the Alexandria database"}, "ground_state": {"method": "r²SCAN", "program": "our DFT code", "energy_above_hull_meV_per_atom": 33, "magnetic_order": "none"}, "notes_on_the_results": {"notes": ["Within 1.5 eV of the Fermi level the density of states, per eV and atom and averaged over about 0.1 eV, is highest (1.49) at −1.10 eV. Within 1.5 eV of the Fermi level it is lowest (0.46) at −0.75 eV."]}, "run_times": {"this_property": ["Our DFT code, r²SCAN single point with density of states (10 atoms, 567 k-points, 3,328-point k-mesh for the density of states): 80 s on 16 vCPUs (AMD EPYC)."]}}